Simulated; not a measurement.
{"formula": "Bi2HgO4", "space_group": "C2/m", "property": "one free layer's structure and bands, and the energy to peel it off the crystal", "method": {"name": "r²SCAN+rVV10, with HSE06 for the gap that is marked so", "program": "dft", "known_error": "In our tests its exfoliation energies lay within the wide scatter of measurements for three crystals and 35% under the one measurement for a fourth, the gaps of 11 monolayers were on average a fifth narrower than tunnelling spectra give on a substrate (which itself narrows them), and the ionisation energies of three dichalcogenides were within 0.15 eV of the usual values on a substrate, so that with the narrow gaps their affinities came out 0.4 to 0.6 eV too large, while wide-gap BN's ionisation energy was 1.5 eV too small. Those tests were all without HSE06."}, "notes": ["Here k is in the reciprocal vectors of the layer's cell.", "The layer's other figures leave out spin–orbit coupling.", "The layer was relaxed with about 14 Å of vacuum between its images, keeping its symmetry, and wasn't tested for distortions or unstable vibrations. Its cell is converged to about 0.3% by its stress, with any steps made between relaxations in fixed cells.", "The space group and the ground state are the bulk crystal's, as are the sizes of the errors in the later notes, though their warnings about the method hold for the layer too.", "The remaining notes are on the crystal's structure and ground state.", "Without spin–orbit coupling, a wide gap in r²SCAN+rVV10 of an oxide of Bi is typically within about 10% of the measured edge of absorption.", "With spin–orbit coupling a gap in r²SCAN+rVV10 is usually too narrow, so it needn't be nearer the real one than the gap without."], "caution": "Some of these results are doubtful; see the notes after them.", "structure": {"free_layer": {"layer_group_in_its_standard_setting": "c2/m11", "cell": {"a": 3.489, "b": 6.48, "gamma": 105.62}, "columns": ["element", "x", "y", "height_Å"], "atoms": [["Bi", 0.7189, 0.4378, -1.484], ["Bi", 0.2811, 0.5622, 1.484], ["Hg", 0.0, 0.0, 0.0], ["O", 0.1013, 0.2025, -1.577], ["O", 0.3238, 0.6475, -0.551], ["O", 0.6762, 0.3525, 0.551], ["O", 0.8987, 0.7975, 1.577]], "relaxed_in": "r²SCAN+rVV10"}, "bulk_crystal": {"cell": {"a": 12.723, "b": 3.491, "c": 11.885, "beta": 119.63}, "sites": [["Bi", "4i", 0.2104, 0, 0.3553], ["Bi", "4i", 0.3458, 0, 0.1453], ["Hg", "2a", 0, 0, 0], ["Hg", "2c", 0, 0, 0.5], ["O", "4i", 0.0252, 0, 0.8443], ["O", "4i", 0.1665, 0, 0.654], ["O", "4i", 0.2979, 0, 0.9454], ["O", "4i", 0.3474, 0, 0.5593]], "relaxed_in": "r²SCAN+rVV10", "starting_structure": "a calculated one, made by putting other elements into a structure from the Materials Project or the Crystallography Open Database and relaxing it with the learned potential PET-OMat"}}, "values": {"exfoliation_energy_meV_per_Å2": 37.9, "exfoliation_energy_meV_per_atom": 120, "layer_band_gap_eV": 2.87, "layer_gap_is_direct": null, "layer_least_direct_gap_eV": 2.94, "layer_least_direct_gap_at": "k = (0, 0.5)", "layer_band_gap_hse06_eV": 3.63, "layer_band_gap_with_spin_orbit_eV": 2.67, "layer_ionisation_energy_eV": 5.5, "layer_electron_affinity_eV": 2.63, "layer_magnetic_order": "none", "layer_thickness_between_outermost_nuclei_Å": 3.15, "layer_strain_when_freed_percent": {"least": -1.9, "greatest": 0.0}, "layer_spacing_in_the_crystal_Å": 5.17, "shortest_contact_between_layers_Å": 2.75}, "ground_state": {"method": "r²SCAN+rVV10", "program": "dft", "energy_above_hull_meV_per_atom": 12, "magnetic_order": "none"}, "notes_on_the_results": {"notes": ["The layer's gap comes out indirect, with its valence top at k = (0.5, 0) and its conduction bottom at k = (0, 0.5), but by under 0.1 eV, too little for the method to settle.", "In HSE06, by the DFT code, at the same positions and without spin–orbit coupling, the layer's gap is 3.63 eV, indirect by 0.11 eV. The crystal's gap in HSE06 is 3.04 eV.", "In the DFT code's r²SCAN+rVV10, the layer's gap is 2.67 eV with spin–orbit coupling and 2.87 eV without.", "The shortest contact between the crystal's layers is Bi–O, which may be partly a chemical bond, unlike those in the van der Waals crystals of our tests."]}, "run_times": {"this_property": ["r²SCAN+rVV10 single point, 10 runs: from 7 s (7 atoms, 28 k-points, cell with vacuum) to 52 s (14 atoms, 84 k-points) on 4 vCPUs, summing to 4.0 min.", "r²SCAN+rVV10 relaxation in a fixed cell, 8 runs (7 atoms, 28 k-points, cell with vacuum): from 11 s to 23 s (both of those: 5 steps) on 4 vCPUs, summing to 2.4 min.", "r²SCAN+rVV10 single point with band energies, 2 runs (7 atoms, 28 k-points, bands at 61 k-points, cell with vacuum): 8 to 9 s each on 16 vCPUs (Intel Xeon).", "r²SCAN+rVV10 single point with band energies, 2 runs (7 atoms, 28 k-points, bands at 24 k-points, cell with vacuum): 19 to 31 s each on 4 vCPUs (Intel Xeon).", "HSE06 single point with band energies, 2 runs: 45 s (14 atoms, 48 k-points, bands at 5 k-points) and 60 s (7 atoms, 40 k-points, bands at 2 k-points, cell with vacuum) on 16 vCPUs (Intel Xeon).", "r²SCAN+rVV10+SOC single point with band energies, 2 runs (7 atoms, 24 k-points, cell with vacuum): 12 s (with a search for the band edges over many further k-points) and 13 s (bands at 11 k-points) on 16 vCPUs (Intel Xeon).", "Together these used 68 vCPU-minutes."]}}